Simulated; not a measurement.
{"formula": "C10H14", "space_group": "P2_1/c", "property": "effective masses", "method": {"name": "r²SCAN+rVV10 without spin–orbit coupling or phonons, as the bare bands' conductivity masses, averaged over each edge's carriers at 300 K", "program": "The DFT code and BoltzTraP2 26.3.1"}, "notes": ["A carrier's mass is the harmonic mean over directions.", "The distance to the next band is the least at one k-point, among the states within 0.1 eV of the edge.", "Values are capped at 50 mₑ. A heavier mass is only rough, and the interpolation's noise can make it far too light.", "Coordinates of k are in the reciprocal axes of the conventional cell.", "The remaining notes are on the crystal's structure and ground state.", "In a crystal of molecules, the gap in r²SCAN+rVV10 was typically 35 to 45% narrower than by G₀W₀ in our tests."], "structure": {"cell": {"a": 4.643, "b": 15.292, "c": 7.107, "beta": 125.48}, "sites": [["C", "4e", 0.0283, 0.1316, 0.1821], ["C", "4e", 0.0411, 0.5855, 0.1938], ["C", "4e", 0.1056, 0.5379, 0.068], ["C", "4e", 0.118, 0.6087, 0.5641], ["C", "4e", 0.2699, 0.2098, 0.2784], ["H", "4e", 0.0985, 0.0904, 0.9232], ["H", "4e", 0.1306, 0.2317, 0.676], ["H", "4e", 0.2479, 0.6657, 0.6756], ["H", "4e", 0.3294, 0.5542, 0.0627], ["H", "4e", 0.3065, 0.555, 0.6293], ["H", "4e", 0.373, 0.2228, 0.4576], ["H", "4e", 0.4927, 0.1988, 0.2673]], "relaxed_in": "r²SCAN+rVV10", "starting_structure": "a measured one from the Crystallography Open Database"}, "values": {"electron_mass_mₑ": 4.4, "electron_masses_by_direction_mₑ": {"at 16° from c": 2.4, "along b": 6.9, "at 16° from the normal to the bc plane": 8.0}, "electron_density_of_states_mass_mₑ": 5.4, "effective_density_of_conduction_states_at_300_K_per_cm3": 3.1e+20, "conduction_bottom_at": "Γ", "distance_to_the_next_conduction_band_eV": 0.0, "hole_mass_mₑ": 3.1, "hole_masses_by_direction_mₑ": {"at 3° from a": 1.1, "at 3° from the normal to the ab plane": 14, "along b": "over 50"}, "hole_density_of_states_mass_mₑ": 5.8, "effective_density_of_valence_states_at_300_K_per_cm3": 3.5e+20, "valence_top_at": "zone-boundary point k = (0.5, 0, 0)", "distance_to_the_next_valence_band_eV": 0.0}, "ground_state": {"method": "r²SCAN+rVV10", "program": "dft", "energy_above_hull_meV_per_atom": 209, "magnetic_order": "none"}, "notes_on_the_results": {"notes": ["Holes, whose edge lies at the zone-boundary point k = (0.5, 0, 0): 1.13 mₑ at 3° from a, 14.0 at 3° from the normal to the ab plane and 57 along b, with a harmonic mean of 3.07. Their density-of-states mass, with all bands and valleys, is 5.76 mₑ. At the edge's own wavevector, the next band lies 0.01 eV lower. Among the states within 0.1 eV of the edge, that vertical distance falls to zero.", "The remaining notes are on the crystal's structure and ground state.", "Its volume ends 9% smaller and its cell's b ends 6% shorter than in the measured structure from which it began. The calculation leaves out thermal and zero-point expansion."], "on_the_method": {"known_error": "We have no test on crystals of molecules or on bands as narrow as its electrons' and holes', whose masses depend strongly on the functional, and whose real carriers often hop as small polarons."}}, "run_times": {"this_property": ["r²SCAN+rVV10 single point with band energies, 6 runs (48 atoms, 24 k-points): from 4 s (bands at 1 k-point) to 49 s (bands at 320 k-points) on 16 vCPUs, summing to 2.8 min.", "BoltzTraP2, band interpolation and Boltzmann transport (48 atoms, 6 bands, 563 irreducible k-points): 6 s on 4 vCPUs (AMD EPYC).", "Together these used 45 vCPU-minutes."]}}